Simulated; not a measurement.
{"formula": "Cu3TaSe2S2", "space_group": "Cmm2", "property": "Seebeck coefficient against doping and temperature", "of": {"carriers": "holes"}, "method": {"name": "Boltzmann equation at a constant relaxation time, on r²SCAN's bands with spin–orbit coupling", "program": "The DFT code and BoltzTraP2 26.3.1", "known_error": "In our only tests with gaps over 1 eV in r²SCAN, on three oxides and TiCoSb, whose gaps reach 2.2 eV, it fell short of all 14 measured coefficients, typically by a third."}, "notes": ["BoltzTraP2 interpolated the bands from 320 k-points that symmetry leaves distinct, and misses further points near the edges by about 1 meV.", "Each mass is that of one parabolic band with as many holes and the same conductivity or Seebeck coefficient.", "The values without an axis are for grains of all orientations side by side.", "While one sign of carrier conducts, the coefficient depends on how the relaxation time changes with energy, and not on its length. The second set of values has scattering in proportion to the density of states, which in doped crystals missed measurements by more, nearly always falling short, and sometimes had the wrong sign.", "Doping only moves the Fermi level in the static crystal's bands, which is crude at 10²¹ per cm³. Phonon drag and polarons are left out, and whether the crystal can be so doped or so heated isn't calculated.", "The remaining notes are on the crystal's structure and ground state.", "r²SCAN puts Cu's and Ag's filled d levels too high, so such a compound's gap is typically 0.6 to 1.1 eV too narrow, and can close."], "caution": "Some of these results are doubtful; see the notes after them.", "structure": {"cell": {"a": 7.772, "b": 8.015, "c": 5.574}, "sites": [["Cu", "2a", 0, 0, 0], ["Cu", "4c", 0.25, 0.25, 0.4826], ["Ta", "2a", 0, 0, 0.4961], ["Se", "4d", 0.258, 0, 0.7446], ["S", "4e", 0, 0.2335, 0.2534]], "relaxed_in": "r²SCAN", "starting_structure": "a calculated one from the Materials Project"}, "values": {"net_doping_per_cm3": [1e+18, 1e+19, 1e+20, 1e+21], "seebeck_coefficient_microvolt_per_K": {"300 K": [546, 354, 189, 72], "600 K": [679, 482, 291, 129], "900 K": [747, 549, 354, 174]}, "seebeck_coefficient_with_scattering_by_density_of_states_microvolt_per_K": {"300 K": [424, 234, 96, 24], "600 K": [565, 369, 188, 54], "900 K": [645, 447, 255, 89]}, "seebeck_coefficient_by_axis_microvolt_per_K": {"a": {"300 K": [537, 344, 181, 70], "600 K": [672, 474, 284, 125], "900 K": [741, 543, 348, 169]}, "b": {"300 K": [554, 361, 193, 72], "600 K": [684, 486, 294, 131], "900 K": [750, 552, 356, 175]}, "c": {"300 K": [549, 357, 193, 73], "600 K": [684, 486, 295, 132], "900 K": [751, 553, 357, 177]}}, "conductivity_over_relaxation_time_1e18_per_ohm_m_s": {"300 K": [0.03, 0.29, 2.8, 25], "600 K": [0.026, 0.26, 2.5, 22], "900 K": [0.021, 0.21, 2.0, 18]}, "conductivity_over_relaxation_time_by_axis_1e18_per_ohm_m_s": {"a": {"300 K": [0.033, 0.33, 3.0, 25], "600 K": [0.027, 0.27, 2.6, 22], "900 K": [0.021, 0.21, 2.1, 18]}, "b": {"300 K": [0.029, 0.29, 2.9, 27], "600 K": [0.027, 0.27, 2.6, 23], "900 K": [0.022, 0.22, 2.2, 19]}, "c": {"300 K": [0.026, 0.26, 2.5, 24], "600 K": [0.024, 0.24, 2.3, 21], "900 K": [0.02, 0.2, 1.9, 17]}}, "undoped_seebeck_coefficient_microvolt_per_K": {"900 K": 147}, "undoped_seebeck_coefficient_with_scattering_by_density_of_states_microvolt_per_K": {"900 K": 388}, "undoped_seebeck_coefficient_by_axis_microvolt_per_K": {"a": {"900 K": 87}, "b": {"900 K": 220}, "c": {"900 K": 136}}, "undoped_conductivity_over_relaxation_time_1e18_per_ohm_m_s": {"900 K": 0.00012}, "undoped_conductivity_over_relaxation_time_by_axis_1e18_per_ohm_m_s": {"a": {"900 K": 0.00012}, "b": {"900 K": 0.00012}, "c": {"900 K": 0.00011}}, "undoped_carriers_of_each_sign_per_cm3": {"900 K": 3100000000000000.0}, "fermi_level_below_the_valence_band_top_eV": {"300 K": [-0.09, -0.02, 0.05, 0.19], "600 K": [-0.25, -0.13, -0.01, 0.16], "900 K": [-0.46, -0.28, -0.09, 0.11]}, "conductivity_mass_in_electron_masses": {"300 K": [0.95, 0.96, 1.0, 1.1], "600 K": [1.1, 1.1, 1.1, 1.3], "900 K": [1.4, 1.4, 1.4, 1.6]}, "seebeck_mass_in_electron_masses": {"300 K": [1.5, 1.6, 1.9, 2.5], "600 K": [2.1, 2.1, 2.2, 2.5], "900 K": [2.4, 2.4, 2.4, 2.5]}, "highest_power_factor_over_relaxation_time_1e10_W_per_m_K2_s": {"300 K": 14, "600 K": 37, "900 K": 54}, "doping_at_that_power_factor_per_cm3": {"300 K": 5e+20, "600 K": 8e+20, "900 K": 1e+21}, "seebeck_coefficient_at_that_power_factor_microvolt_per_K": {"300 K": 99, "600 K": 140, "900 K": 174}, "with_a_coefficient_of_at_least_100_microvolt_per_K": {"highest_power_factor_over_relaxation_time_1e10_W_per_m_K2_s": {"300 K": 14}, "doping_at_that_power_factor_per_cm3": {"300 K": 5e+20}, "seebeck_coefficient_at_that_power_factor_microvolt_per_K": {"300 K": 100}}, "gap_of_these_bands_eV": 1.85}, "ground_state": {"method": "r²SCAN", "program": "dft", "energy_above_hull_meV_per_atom": 0, "magnetic_order": "none"}, "notes_on_the_results": {"notes": ["The bands have a gap of 1.85 eV, against a gap of 1.88 eV without spin–orbit coupling.", "Within 0.3 eV of their top, the valence bands have maxima at the zone-boundary point k = (0, 1, 0.5) (one valley), at the zone-boundary point k = (0, 1, 0.5) (one valley, 0.04 eV lower) and at the zone-boundary point k = (0, 1, 0.5) (one valley, 0.08 eV lower). Here k is in the reciprocal axes of the conventional cell. Valleys with a barrier of under 15 meV between them count as one.", "The undoped values hang on the gap, and the coefficient above all on the assumption that electrons and holes have the same relaxation time. At 900 K they hold only for a perfect crystal, since a real one's defects can outnumber so few carriers. At 900 K the coefficient can be tens of μV/K off, since the sums count no state over 18 kT from the Fermi level. At 300 and 600 K the gap is too wide for the sums to give them.", "The highest power factor is sought among the dopings of 10¹⁷ to 10²¹ per cm³ that give the coefficient the carriers' own sign, and leave the Fermi level within 0.5 eV of the gap. At 900 K it is still rising at one of those limits. At 300 K its coefficient is under 100 μV/K in size, so the carriers' own conduction of heat would leave a poor thermoelectric."]}, "run_times": {"this_property": ["r²SCAN+SOC single point with band energies, 3 runs (8 atoms, 48 k-points): from 17 s (bands at 48 k-points) to 50 s (bands at 243 k-points) on 16 vCPUs (AMD EPYC), summing to 88 s.", "BoltzTraP2, band interpolation and Boltzmann transport (8 atoms, 20 bands, 320 irreducible k-points): 6 s on 4 vCPUs (AMD EPYC).", "BoltzTraP2, band interpolation and search for valleys (8 atoms, 20 bands, 320 irreducible k-points): 3 s on 4 vCPUs (AMD EPYC).", "Together these used 24 vCPU-minutes."]}}